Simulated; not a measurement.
{"formula": "Zr2FeCo3", "space_group": "P6_3/mmc", "property": "magnetic ground state among collinear orders", "method": {"name": "r²SCAN", "program": "dft", "known_error": "On metals of V to Ni other than oxides and halides in our tests, it told rightly whether a magnet has a net moment or is an antiferromagnet in 82 of 96, made strong magnets' net moments 14% too large on average, and gave moments to 13 of 22 that have no magnetic order. Its competing phases and elements may have used any of our builds. Put on one zero, their energies agreed within 0.13 meV per atom in nine of ten, but about one magnetic run in fifty ended in another state."}, "notes": ["The moments are spins alone, and a site's is that within a sphere whose radius is about 0.4 of its atom's shortest bond.", "r²SCAN puts the magnetic metals Cr, Fe and Co too low in energy beside many of their compounds, so one that has been made can seem unstable, most of all where that element is among its competing phases.", "Plain r²SCAN's moments in the antiferromagnetic metals that we tested were about right where the measured ones are large, but 1 to 2 μB too high where those are about 2 μB or less. Plain r²SCAN also gives moments, small or large, to many metals that have no magnetic order."], "caution": "Some of these results are doubtful; see the notes after them.", "structure": {"cell": {"a": 5.033, "c": 7.783}, "sites": [["Zr", "4f", "1/3", "2/3", 0.0569], ["Fe", "2a", 0, 0, 0], ["Co", "6h", 0.8315, 0.663, 0.25]], "relaxed_in": "r²SCAN", "starting_structure": "a calculated one from the Alexandria database"}, "values": {"magnetic_order": "antiferromagnetic", "kind_of_order_is_decided_in_this_method": true, "net_moment_μB_per_formula_unit": 0.0, "site_moments_μB": {"Zr": [0.12, -0.12], "Fe": [2.77, -2.77], "Co": [1.56, -1.56, 1.25, -1.25]}, "list_of_orders": [{"order": "the ground state's order (spins opposed in none of the Co–Fe pairs at 2.44 Å, 2/3 of the Co–Co pairs at 2.50 Å, none at 2.54 Å and none at 4.17 Å)", "energy_meV_per_magnetic_atom": -9.6}, {"order": "parallel spins", "energy_meV_per_magnetic_atom": 0}, {"order": "spins opposed in half of the Co–Fe pairs at 2.44 Å, none of the Co–Co pairs at 2.50 Å, none at 2.54 Å and all at 4.17 Å", "energy_meV_per_magnetic_atom": 118}]}, "ground_state": {"method": "r²SCAN", "program": "dft", "energy_above_hull_meV_per_atom": 64}, "notes_on_the_results": {"notes": ["By their coarse meshes of k-points, the list's energies can be several meV off.", "Spins are parallel out to 2.44 Å, and opposed in 2/3 of the Co–Co pairs at 2.49 Å and in none at 2.54 Å.", "This is the lowest state found from 27 collinear starts. The list's distances and energies, per Fe or Co atom, are from rougher runs with fewer k-points, on the structure relaxed from parallel spins. With the two compared states relaxed and with the full k-points, this state lies 13.4 meV per Fe or Co atom below parallel spins. The list leaves out further states, from +132 up.", "In its magnetic order, a distortion strains the crystal by up to 1.2% and shifts atoms by up to 0.01 Å, which is averaged out in the structure that is given."]}}